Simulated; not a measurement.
{"formula": "YMn4Ge6", "space_group": "I-42m", "property": "electric field gradients and quadrupole couplings", "method": {"name": "r²SCAN", "program": "dft", "known_error": "In our tests on 74 crystals, none a known magnet or with a U, 83 quadrupole couplings lay typically 10% from the measured ones, but small ones can be far off, and in four salts with nearly degenerate d orbitals Fe's Mössbauer splittings were mostly 1.6 to 3 times too large."}, "notes": ["The gradients are for atoms at rest. Vzz is the tensor's principal value of largest size. A coupling is the size of eQVzz/h, for the isotope's tabulated quadrupole moment Q (Stone, IAEA, INDC(NDS)-0833, 2021). A site's number counts its element's sites in the structure's order.", "The remaining notes are on the crystal's structure and ground state.", "r²SCAN can give a metal moments that are too large, or that the real one lacks, and can choose the wrong order."], "caution": "Some of these results are doubtful; see the notes after them.", "values": {"sites": {"Y": {"Vzz_1e21_V_per_m2": 6.99, "asymmetry": 0.12}, "Mn": {"Vzz_1e21_V_per_m2": -5.27, "asymmetry": 0.36, "isotope": "55Mn", "quadrupole_coupling_size_MHz": 42.0, "highest_NQR_line_MHz": 12.3}, "Ge1": {"Vzz_1e21_V_per_m2": 13.3, "asymmetry": 0.25, "isotope": "73Ge", "quadrupole_coupling_size_MHz": 63.0, "highest_NQR_line_MHz": 10.4}, "Ge2": {"Vzz_1e21_V_per_m2": -19.2, "asymmetry": 0.5, "isotope": "73Ge", "quadrupole_coupling_size_MHz": 90.9, "highest_NQR_line_MHz": 14.8}}}, "structure": {"cell": {"a": 6.449, "c": 8.828}, "sites": [["Y", "2a", 0, 0, 0], ["Mn", "8i", 0.1586, 0.1586, 0.4172], ["Ge", "4c", 0, 0.5, 0], ["Ge", "8i", 0.1955, 0.1955, 0.6986]], "relaxed_in": "r²SCAN", "starting_structure": "a calculated one from the Open Quantum Materials Database"}, "ground_state": {"method": "r²SCAN", "program": "dft", "energy_above_hull_meV_per_atom": 189, "magnetic_order": "antiferromagnetic"}, "notes_on_the_results": {"notes": ["By Löwdin's projections, Mn's d orbitals hold 5.92 electrons, and dxy + dx²−y² − (dxz + dyz)/2 − dz² is −0.10, with z along the axis of Vzz. These counts move charge from anions to cations, so they compare only between sites with like neighbours, and to about 0.03 electron. A positive imbalance makes Vzz more positive, but uneven p orbitals, which aren't counted, often outweigh it.", "At Y, Ge1 and Ge2, a coarser mesh of k-points may change the gradient by up to a quarter, or by 0.04 × 10²¹ V/m² where it is small.", "The gradients are those of the magnetic state, whose order, uneven filling of the orbitals or slight distortion can give a site a gradient or an asymmetry that the structure's symmetry forbids. Where it makes a site's atoms differ, the largest is given. Vzz runs from −5.27 to −4.59 at Mn and from −19.2 to −17.1 at Ge2. An NQR line leaves out the hyperfine field of that order, which would split it.", "The remaining notes are on the crystal's structure and ground state.", "In its magnetic order, a distortion shifts atoms by up to 0.04 Å, which is averaged out in the structure that is given."]}, "run_times": {"this_property": ["r²SCAN single point with electric field gradients, 2 runs (22 atoms, spin-polarised): 2.4 min (500 k-points) and 2.7 min (256 k-points) on 16 vCPUs (Intel Xeon).", "r²SCAN single point (22 atoms, 256 k-points, spin-polarised): 2.8 min on 16 vCPUs (Intel Xeon).", "Together these used 2.1 vCPU-hours."]}}